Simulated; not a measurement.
{"formula": "Co7Pt", "space_group": "Fm-3m", "property": "plasma frequency and Fermi velocity", "method": {"name": "r²SCAN", "program": "The DFT code and BoltzTraP2 26.3.1", "known_error": "In our tests on 28 metals, its plasma frequencies missed the measured ones by 13% in the median and were mostly too high, most of all in the magnets Fe and FeSn, at 1.7 and 2.6 times the measured."}, "notes": ["BoltzTraP2 interpolated the bands from 84 irreducible k-points. The sums over the Fermi surface are at 300 K, without spin–orbit coupling. The plasma frequency is Drude's, unscreened. All electrons are taken to have one mean free path λ, which isn't calculated. Correlations that make electrons heavier are left out.", "These are the figures of the magnetic order that is given, and can change much with that order.", "The remaining notes are on the crystal's structure and ground state.", "r²SCAN puts the magnetic metals Cr, Fe and Co too low in energy beside many of their compounds, so one that has been made can seem unstable, most of all where that element is among its competing phases.", "r²SCAN can give a metal moments that are too large, or that the real one lacks, and can choose the wrong order."], "structure": {"cell": {"a": 7.182}, "sites": [["Co", "4a", 0, 0, 0], ["Co", "24d", 0, 0.25, 0.25], ["Pt", "4b", 0.5, 0.5, 0.5]], "relaxed_in": "r²SCAN", "starting_structure": "a calculated one from the Alexandria database"}, "values": {"plasma_frequency_eV": 6.14, "rms_fermi_velocity_1e5_m_per_s": 4.52, "resistivity_times_mean_free_path_1e-16_ohm_m2": 8.68, "spin_polarisation_of_current_percent": 53}, "ground_state": {"method": "r²SCAN", "program": "dft", "energy_above_hull_meV_per_atom": 49, "magnetic_order": "ferromagnetic"}, "notes_on_the_results": {"notes": ["The mean plasma frequency is 5.37 eV for the majority spin and 2.97 eV for the minority spin, which add in squares. In these sums the two spins have 0.13 and 0.69 states per eV and atom, with root-mean-square velocities of 10.0 and 2.38 × 10⁵ m/s. With one relaxation time, the current's spin polarisation is 53%, in favour of the majority spin."]}, "run_times": {"this_property": ["r²SCAN single point with band energies, 2 runs (8 atoms, 1,024 k-points, spin-polarised): 19 s (bands at 35 k-points) and 21 s (bands at 84 k-points) on 4 vCPUs (AMD EPYC).", "r²SCAN single point with band energies (8 atoms, 1,024 k-points, bands at 320 k-points, spin-polarised): 13 s on 16 vCPUs (AMD EPYC).", "BoltzTraP2, band interpolation and Boltzmann transport, 2 runs (8 atoms): 28 s (16 bands, 35 irreducible k-points) and 33 s (17 bands, 84 irreducible k-points) on 4 vCPUs (AMD EPYC).", "Together these used 10 vCPU-minutes."]}}